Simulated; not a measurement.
{"formula": "Y2ZnS4", "space_group": "Pnma", "property": "point defect", "of": {"defect": "S vacancy", "site": ["S", "8d", 0.1679, 0.5158, 0.2463]}, "method": {"name": "HSE06 supercell at one k-point, with the atoms held where r²SCAN left them after a search in PBEsol, and corrected for its size", "program": "VASP 6.6.1, with our DFT code for the band gap and the permittivities, and pydefect 0.10.1 for the correction", "known_error": "Seven anion vacancies' levels were 0.5 eV from measured ones on average."}, "notes": ["The remaining notes are on the crystal's structure and ground state.", "The gap in r²SCAN is typically 20 to 30% too narrow, by our tests."], "caution": "Some of these results are doubtful; see the notes after them.", "structure": {"cell": {"a": 13.518, "b": 7.892, "c": 6.306}, "sites": [["Y", "4a", 0, 0, 0], ["Y", "4c", 0.2336, 0.25, 0.4947], ["Zn", "4c", 0.4081, 0.25, 0.912], ["S", "4c", 0.0687, 0.25, 0.7414], ["S", "4c", 0.4096, 0.25, 0.2738], ["S", "8d", 0.1679, 0.5158, 0.2463]], "relaxed_in": "r²SCAN", "starting_structure": "a calculated one from the Materials Project"}, "values": {"host_band_gap_eV": 3.38, "stable_charges": [2, 0], "further_charges_may_be_stable": true, "transition_levels": [{"charges": "+2/0", "above_valence_band_eV": 2.1, "below_conduction_band_eV": 1.28}]}, "ground_state": {"method": "r²SCAN", "program": "our DFT code", "energy_above_hull_meV_per_atom": 17, "magnetic_order": "none"}, "notes_on_the_results": {"notes": ["Charges from +2 to 0 were calculated, in a supercell of 56 atoms whose images lie 10.1 Å apart. There, at one mean-value k-point, away from Γ, VASP relaxed eight defect structures with PBEsol, and then, with r²SCAN, the best at each charge that the defect held. A relaxation stops, often at its first step in the second functional, once it is predicted to gain under 4 meV more in the first or 8 meV in the second, and that gain is counted. One that runs out of steps may have up to 50 meV left. The size correction (after Kumagai and Oba) uses a static permittivity of 11.8 to 14.0 by axis. Of three sites it is on the one that is lowest at a charge of +2, by 0.18 and 0.66 eV in PBEsol. Its other charges were started only there, and on another site its levels may differ.", "VASP then ran HSE06 on three of the defect's structures and on the perfect cell, with the atoms held. Those are the states that were stable in r²SCAN or might become so, and the hybrid hasn't tested any other charge. The valence-band top is the perfect cell's highest level, moved by r²SCAN's step from its k-point to the true top, and the gap of 3.4 eV is HSE06's by our DFT code.", "As the Fermi level rises through the gap, the defect's charge goes from +2 to 0. (+2/0) lies 2.10 eV above the valence-band top and 1.28 eV below the conduction-band bottom. It takes more than one electron at once (negative U), and there the charge +1 lies 0.13 eV higher. No negative state was found to be stable in the gap.", "Counting from the valence-band top, the study from r²SCAN's energies, in the same gap, has (+2/0) at 2.01 eV.", "At a charge of +2, its nearest Zn (at first 2.36 Å away) moves about 0.7 Å outwards, and its 3 nearest Y (at first 2.76 Å away) move about 0.3 Å outwards. At a charge of 0, its nearest Zn (at first 2.36 Å away) moves about 0.75 Å inwards, and its 3 nearest Y (at first 2.76 Å away) move about 0.05 Å outwards.", "No run was made at a negative charge, since the search stops where PBEsol shows no level of the defect's own for more electrons, so such a state isn't ruled out.", "HSE06 often makes so wide a gap too narrow, by a few tenths of an eV or, in the widest, by over 2 eV, so levels may lie further from one edge or both than is given, and one just inside the true gap may be missed.", "The remaining notes are on the crystal's structure and ground state.", "Learned potentials relaxed some other structures of this formula and put them higher, and DFT didn't calculate them, so one may still be lower."]}, "run_times": {"this_property": ["Our DFT code, r²SCAN single point (28 atoms, 18 k-points): 12 s on 4 vCPUs (AMD EPYC 9R45).", "Our DFT code, HSE06 single point (28 atoms, 18 k-points): 1.9 min on 32 vCPUs (AMD EPYC).", "Our DFT code, r²SCAN single point with band energies (28 atoms, 32 k-points, bands at 4 k-points): 35 s on 4 vCPUs (Intel Xeon 6975P-C).", "Our DFT code, r²SCAN DFPT Γ-point phonons, permittivity and Born charges with their ground state (28 atoms, 24 k-points, further k-points of its own for the field's response): 6.5 min on 16 vCPUs (AMD EPYC).", "pydefect, finite-size charge corrections, 10 runs: 2 s each on 4 vCPUs (Intel Xeon), summing to 20 s.", "Its runs, timed or not, include those on the perfect crystal, and the semilocal search for the defect's structures."]}}